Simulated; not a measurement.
{"step": "SiF2(CH3)2* → SiF(CH3)2* + F*", "face": "Pt(111)", "about": "Part of a network of reactions for the thermal atomic layer deposition of Pt on itself. The slab was cut from the crystal at rev-vdW-DF2's lattice (a = 3.954 Å), and is 6.8 Å thick, with its lowest 50% of atoms held. In rev-vdW-DF2's tests of this slab with Cl, CO and an adatom, a finer k-mesh than the energies' moved an energy of adsorption by up to 0.02 eV (1.5%), a wider cell (where the site was the same) by 0.03 eV (1.7%), and more held layers by 0.04 eV (2.7%), where the percentages are of those energies' mean size.", "method": "Plane-wave PAW DFT in our DFT code. rev-vdW-DF2 made the structures and vibrations, from starts that learned potentials proposed, and r²SCAN+rVV10, optB88-vdW and RPBE are single points on those structures. optB88-vdW is close kin to rev-vdW-DF2, so their agreement shows little, and RPBE has no dispersion, so it binds large fragments too weakly. A star marks what is adsorbed. Each fragment is alone in its cell on a clean face, where a film that grows is crowded and rough. Energies are electronic, with no zero-point energy unless they say so. The slab is Pt76, with its lowest 38 atoms held, in a cell of 1.29 nm² by 25 Å, with a dipole correction. Its k-mesh is 2×2 shifted for structures and 3×3 shifted for energies, which are extrapolated from a Gaussian smearing of 0.2 eV. Each energy had a search for lower electronic states. rev-vdW-DF2's also tested for a magnet, and the other methods have spin only where it found one. Wavenumbers are with the slab held still, so by the reduced mass the stretch of a bond to one of its atoms is too low, by up to about half where that atom is much the lighter. Reactants and products are each at their lowest found, and apart, from runs that aren't among those timed here. For a metal complex that any cycle doses, a whole silane, H2, O2, O3 and N2O, that is only among the forms in which it lands from the gas. Free molecules and solids were relaxed in rev-vdW-DF2 too, in cells and meshes of their own, and each method has one cutoff for them and the slab. Atoms count as bonded within 1.22 times the sum of their covalent radii plus 0.1 Å, and hollows of different stacking aren't told apart.", "search": "The learned potential PET-MAD began 18 scans and 40 guesses with the bonds half made, and refined the lowest, which it also tried at 24 other places. Another learned potential climbed from 32 copies of the lowest tops. DFT tried 2 of the lowest paths, and a lower one may exist. Moves between sites and conformers are taken to be faster than the step. One calculator jumped between all these structures, which is the likely cause of any warning on its trajectory's energy.", "known_errors": ["Against 15 barriers of small molecules on Ru, Rh, Ir and NiAl, derived from measurements (three are those of functionals that match molecular beams, one of them RPBE), the mean absolute error was 0.41 eV (46% of the mean size) in rev-vdW-DF2, 0.50 (55%) in r²SCAN+rVV10, 0.35 (39%) in optB88-vdW and 0.16 (18%) in RPBE. On average rev-vdW-DF2 put the 7 from the gas 0.56 eV (77%) too low, the 5 splittings on the surface 0.29 eV (31%) too low and the 3 recombinations 0.28 eV (22%) too high. In rev-vdW-DF2, 29 differences between them of over 0.2 eV (0.87 on average) were 58% off, and 86% had the right sign. So rev-vdW-DF2 missed our pass mark (0.2 eV and 25%, with differences under 50% off and 85% right in sign). RPBE met it. Trends between faces are barely tested. No measured case had a halogen, a precursor or a large ligand, or was on Mo or a silicide.", "A random 162 steps were searched again on PET-MAD alone, about three times as hard and from another seed. In rev-vdW-DF2 its top was over 0.1 eV lower (about 14% of a typical barrier) in 24, and that much higher in 11. Only 10 of the lower ones were converged saddles that lead to the products, and those were at most 0.5 eV lower.", "As a test of the program alone, VASP made r²SCAN+rVV10 single points on the same structures for 1099 steps of smaller fragments without spin. Its barriers differed from our DFT code's by a mean 0.004 eV (0.6% of their mean size), and by at most 0.03."], "outcome": "The top is a saddle that was converged on DFT's forces, with a negative curvature along its mode. DFT relaxations from its two sides gave the structures before and after it. Those could stop at 0.05 eV/Å, so either may be a shelf and no true minimum.", "top_above_the_reactants_eV": {"rev-vdW-DF2": 1.23, "r²SCAN+rVV10": 1.17, "optB88-vdW": 1.25, "RPBE": 1.62, "range": "0.45 eV, 34% of their mean size (0.08 eV without RPBE)"}, "top_above_the_free_molecule_eV": {"rev-vdW-DF2": 0.83, "r²SCAN+rVV10": 0.63, "optB88-vdW": 0.74, "RPBE": 1.86, "range": "1.23 eV, 121% of their mean size (0.20 eV without RPBE)", "signs": "agree"}, "reaction_energy_eV": {"rev-vdW-DF2": 1.12, "r²SCAN+rVV10": 1.0, "optB88-vdW": 1.17, "RPBE": 1.44, "range": "0.44 eV, 37% of their mean size (0.17 eV without RPBE)", "signs": "agree"}, "rates": {"about": "By transition-state theory, at kT/h over the highest in free energy of the top and the two sides, with no tunnelling, diffusion or count of equivalent paths. Where two fragments meet, a constant is per site, and is to be multiplied by both coverages. The adsorbate's atoms vibrate harmonically on a rigid slab, with imaginary modes and those under 50 cm⁻¹ raised to that, which understates the entropy of what is loosely bound.", "°C": [200, 300, 400], "forward": {"rev-vdW-DF2_zero_point_change_to_the_top_eV": -0.03, "rev-vdW-DF2_prefactor_over_the_top_at_300_°C_per_s": "1.1e+12", "log10_rate_constant_per_s": {"rev-vdW-DF2": [-0.8, 1.5, 3.1], "r²SCAN+rVV10": [-0.2, 2.0, 3.5], "optB88-vdW": [-1.0, 1.3, 2.9], "RPBE": [-4.9, -1.9, 0.2], "range": [4.7, 3.9, 3.3], "range_without_RPBE": [0.8, 0.7, 0.6]}}, "backward": {"rev-vdW-DF2_zero_point_change_to_the_top_eV": -0.01, "rev-vdW-DF2_prefactor_over_the_top_at_300_°C_per_s": "4.4e+12", "log10_rate_constant_per_s": {"rev-vdW-DF2": [11.6, 11.8, 11.9], "r²SCAN+rVV10": [10.9, 11.2, 11.5], "optB88-vdW": [11.8, 12.0, 12.1], "RPBE": [10.9, 11.2, 11.4], "range": [0.9, 0.8, 0.7], "range_without_RPBE": [0.9, 0.8, 0.6]}}, "from_the_gas": {"about": "Of an ideal gas that is trapped at every collision, and then either leaves or takes this step, on 15 sites a nm².", "collisions_per_site_and_s_at_10_Pa": [8200.0, 7500.0, 6900.0], "log10_chance_per_collision": {"rev-vdW-DF2": [-12.6, -10.9, -9.7], "r²SCAN+rVV10": [-10.5, -9.2, -8.2], "optB88-vdW": [-11.6, -10.1, -9.0], "RPBE": [-23.5, -19.9, -17.4], "range": [13.0, 10.7, 9.2], "range_without_RPBE": [2.1, 1.7, 1.5]}}}, "in_rev-vdW-DF2": {"apart": {"SiF2(CH3)2*": "no bond to the slab", "SiF(CH3)2*": "Si to 1 Pt", "F*": "F to 1 Pt"}, "along_the_path": {"before": {"eV_against_the_top_on_the_structures_mesh": -1.17, "parting_Si5–F10_Å": 1.61, "bonded": "no bond to the slab"}, "top": {"eV_against_the_top_on_the_structures_mesh": 0.0, "parting_Si5–F10_Å": 1.84, "bonded": "Si to 1 Pt; F to 1 Pt"}, "after": {"eV_against_the_top_on_the_structures_mesh": -0.22, "parting_Si5–F10_Å": 3.2, "bonded": "Si to 1 Pt; F to 1 Pt"}}, "at_the_top": {"bonds_to_the_slab_Å": {"Si5–Pt(s)": [2.58], "F10–Pt(s)": [2.23]}, "own_bonds_Å": {"C1–Si5": 1.88, "Si5–C6": 1.88, "Si5–F10": 1.84, "Si5–F11": 1.69}, "bader_charge_e": -0.08, "bader_charges_e": {"C1": -0.69, "Si5": 2.79, "C6": -0.69, "F10": -0.77, "F11": -0.84}, "work_function_eV": {"clean": 5.95, "with_it": 5.83}, "d_band_centre_of_the_bonded_atoms_when_clean_eV": -2.18, "largest_move_of_a_slab_atom_Å": 0.14, "wavenumbers_cm-1": "60i 26 54 57 63 92 99 139 177 270 275 305 327 389 601 642 673 750 787 788 828 1227 1233 1386 1391 1392 1399 2912 2921 2985 2997 3040 3043", "structure_Å": "C1 0.00 0.00 3.47; H2 -0.08 0.84 2.75; H3 1.02 -0.02 3.87; H4 -0.71 0.21 4.28; Si5 -0.45 -1.63 2.66; C6 -1.32 -3.03 3.56; H7 -1.74 -3.75 2.84; H8 -0.62 -3.57 4.21; H9 -2.16 -2.64 4.15; F10 -2.08 -0.94 2.17; F11 1.09 -2.32 2.64; Pt(s) -0.03 -1.84 0.13; Pt(s) -2.58 -0.73 0.01"}}, "notes": ["SiF2(CH3)2* is taken as it lands from the gas, with no full bond from its Si to the slab. A form with one may be much lower, and may be the one in which it lands on another face.", "In RPBE the reactant lies above the free molecule at this structure, so that method's rates here mean little."], "run_times": ["a search for a fragment's poses with the learned potential PET-MAD (87 atoms): 529 s on 16 vCPUs (AMD EPYC).", "a search for a step's saddles with the learned potential PET-MAD (87 atoms): 1,017 s on 16 vCPUs (Intel Xeon).", "rev-vdW-DF2 search for a saddle and its ends in our DFT code, with the learned potential PET-MAD choosing the steps (87 atoms): 1,934 s on 16 vCPUs (AMD EPYC).", "rev-vdW-DF2 relaxation of a slab in our DFT code (76 atoms): 85 s on 16 vCPUs (Intel Xeon).", "rev-vdW-DF2 single point on a slab in our DFT code, with a search for lower electronic states, 3 runs (76 to 87 atoms): 26 to 551 s each on 16 vCPUs (AMD EPYC).", "r²SCAN+rVV10 single point on a slab in our DFT code, with a search for lower electronic states, 2 runs (76 to 87 atoms): 201 to 477 s each on 16 vCPUs (AMD EPYC, Intel Xeon).", "optB88-vdW single point on a slab in our DFT code, with a search for lower electronic states, 2 runs (76 to 87 atoms): 106 to 375 s each on 16 vCPUs (AMD EPYC, Intel Xeon).", "RPBE single point on a slab in our DFT code, with a search for lower electronic states, 2 runs (76 to 87 atoms): 88 to 154 s each on 16 vCPUs (Intel Xeon).", "searches for saddles and their ends with a learned potential, and not DFT (87 atoms): 22 s on one shared H100.", "rev-vdW-DF2 force constants of an adsorbate by finite differences in our DFT code, 2 runs (87 atoms): 871 to 2,246 s each on 16 vCPUs (AMD EPYC, Intel Xeon)."]}